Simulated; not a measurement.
{"formula": "Y12Co6Si", "space_group": "Im-3", "property": "electric field gradients and quadrupole couplings", "method": {"name": "r²SCAN", "program": "dft", "known_error": "In our tests on 74 crystals, none a known magnet or with a U, 83 quadrupole couplings lay typically 10% from the measured ones, but small ones can be far off, and in four salts with nearly degenerate d orbitals Fe's Mössbauer splittings were mostly 1.6 to 3 times too large."}, "notes": ["The gradients are for atoms at rest. Vzz is the tensor's principal value of largest size. A coupling is the size of eQVzz/h, for the isotope's tabulated quadrupole moment Q (Stone, IAEA, INDC(NDS)-0833, 2021).", "The gradients are those of the magnetic state, whose order, uneven filling of the orbitals or slight distortion can give a site a gradient or an asymmetry that the structure's symmetry forbids. Where it makes a site's atoms differ, the largest is given. An NQR line leaves out the hyperfine field of that order, which would split it.", "The remaining notes are on the crystal's structure and ground state.", "r²SCAN puts the magnetic metals Cr, Fe and Co too low in energy beside many of their compounds, so one that has been made can seem unstable, most of all where that element is among its competing phases.", "r²SCAN can give a metal moments that are too large, or that the real one lacks, and can choose the wrong order."], "caution": "Some of these results are doubtful; see the notes after them.", "structure": {"cell": {"a": 9.648}, "sites": [["Y", "24g", 0, 0.1926, 0.2995], ["Co", "12e", 0.1116, 0, 0.5], ["Si", "2a", 0, 0, 0]], "relaxed_in": "r²SCAN", "starting_structure": "a calculated one from the Alexandria database"}, "values": {"sites": {"Y": {"Vzz_1e21_V_per_m2": -5.04, "asymmetry": 0.22}, "Co": {"Vzz_1e21_V_per_m2": 6.14, "asymmetry": 0.8, "Vzz_axis": "along ⟨100⟩ (towards a neighbouring Co)", "isotope": "59Co", "quadrupole_coupling_size_MHz": 62.3, "highest_NQR_line_MHz": 12.4}, "Si": {"Vzz_1e21_V_per_m2": 0.0}}}, "ground_state": {"method": "r²SCAN", "program": "dft", "energy_above_hull_meV_per_atom": 47, "magnetic_order": "ferrimagnetic"}, "notes_on_the_results": {"notes": ["By Löwdin's projections, Co's d orbitals hold 7.95 electrons, and dxy + dx²−y² − (dxz + dyz)/2 − dz² is +0.17, with z along the axis of Vzz. These counts move charge from anions to cations, so they compare only between sites with like neighbours, and to about 0.03 electron. A positive imbalance makes Vzz more positive, but uneven p orbitals, which aren't counted, often outweigh it.", "At Y, a coarser mesh of k-points may change the gradient by up to a quarter, or by 0.04 × 10²¹ V/m² where it is small."]}, "run_times": {"this_property": ["r²SCAN single point with electric field gradients, 2 runs (19 atoms, spin-polarised): 51 s (6×6×6 k-mesh) and 86 s (8×8×8 k-mesh) on 16 vCPUs (AMD EPYC).", "r²SCAN single point (19 atoms, 6×6×6 k-mesh, spin-polarised): 52 s on 16 vCPUs (AMD EPYC).", "Together these used 50 vCPU-minutes."]}}